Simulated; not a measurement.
{"material": "amorphous SiO₂/largely crystalline HfO₂ with an oxide layer of 75% P and 25% Nb", "family": "dipole layers between amorphous silica and largely crystalline hafnia", "design": {"dopant": "Nb", "codopant": "P", "share": 75}, "added_cations_1e14_per_cm2": {"Nb": 1.81, "P": 5.44}, "method": "Learned potentials made this structure. NEP89 quenched the two films, and PET-MAD relaxed them, and then, with every mass set to 25 u, melted the middle of the stack at 5000 K, held it at 3200 K for 4.5 ps, cooled it to 1400 K in 9 ps and then to 100 K, and relaxed it. r²SCAN at 500 eV (PAW, Γ point, dipole correction) then relaxed it for up to 12 steps, towards 0.12 eV/Å. Atoms tagged 0 stayed where the potentials put them, and those tagged 2 moved as one body. The undoped stacks' and crystalline oxides' values were calculated beforehand in the DFT code, with the same PAW files. A threshold shift is the vacuum step of a blank, which is the same stack with a layer of HfO₂, less this stack's. Each film's order is measured by the strongest Bragg peak of its outermost 12 cations, which is 1 in a perfect crystal. With only that many atoms, even a glass has a sizeable peak by chance. They are mostly atoms that are held during the melt, so either film can be less ordered nearer the layer. A cell counts only if a chain of bonds to oxygen joins the silica to the hafnia. By our own rule, a bond is within 1.25 times the sum of two covalent radii, or 3.1 Å for Ag, Cd, Hg, Tl, Pb, Bi and Po. This test wasn't applied to the blank's cells, or to those of the check against measurements. In trials with P alone, no chain of bonds joined the silica to the hafnia in 3 of 16 cells. The shift of such a cell is that of two separate faces with the oxide between them, and not of a bonded gate stack.", "check_against_measurements": "This method missed its check: for six elements, differences between mean shifts were 0.32 V off, where 0.25 was allowed and predicting no change gives 0.44. That supports a large change's direction, and not its size. The other quantities are unchecked. No measured shift was compared for Nb. No measured shift was compared for P.", "limits": "There is no silicon channel, gate metal or fixed charge, and the layer was put at the interface by hand. The potentials have no explicit long-range electrostatics. PET-MAD's energies favour large dipoles more than r²SCAN's do, so it probably exaggerates differences between layers. The slab's free faces can set its gap. The melt's height is fixed by an assumed volume for each oxide, which the added thickness mostly repeats.", "zero_of_the_shifts": "The blank only adds HfO₂ to HfO₂, which should shift nothing, yet its vacuum step lies 0.26 ± 0.05 V from that of the stack with no layer, for an unknown cause. So the zero of these shifts is unsure by about that much, and those from the blank were mostly more negative than the measured ones.", "threshold_shift_of_all_cells_V": {"mean": -0.595, "standard_error": 0.086, "cells": 114, "mean_from_the_stack_with_no_layer": -0.318}, "r2SCAN": {"vacuum_step_hafnia_less_silica_eV": -1.766, "slab_gap_eV": 3.391, "highest_filled_state_shares": {"Si": 0.0, "O": 0.94, "Hf": 0.0, "Nb": 0.01, "P": 0.05}, "lowest_empty_state_shares": {"Si": 0.0, "O": 0.31, "Hf": 0.05, "Nb": 0.63, "P": 0.01}, "threshold_shift_V": -0.256, "largest_force_left_eV_per_angstrom": 0.104, "dopants": {"Nb": {"effective_coordination_number": 4.12, "oxygen_bond_angstrom": 1.908, "share_of_its_oxygens_on_Si": 0.0, "share_of_its_oxygens_on_Hf": 0.3}, "P": {"effective_coordination_number": 3.89, "oxygen_bond_angstrom": 1.54, "share_of_its_oxygens_on_Si": 0.17, "share_of_its_oxygens_on_Hf": 0.43}}, "strongest_Bragg_peak_of_the_outermost": {"Hf": 1.0, "Si": 0.67}, "fewest_bonds_to_cut_to_part_the_films": 3, "Si_O_Si_bridges": 46, "oxygens_on_one_Si": 4, "O_O_bonds": 0}, "structure_from_the_learned_potentials": {"cell_angstrom": [10.5, 10.5, 30.0], "elements": "Si O Si O Si O Si Si O O O Si O Si O O O Si O O O O Si O Si O O O O Si O O O O O O Si Si Si Si Si O O O O O Si O O O O O O O O O Si O O O Si Si O O O Si O Si O O Si Si O O Hf Hf O O Hf O Hf O O O O Hf Hf O Hf O Hf O O Hf O O O O O Hf O Hf O O O O Hf O O O O Hf O O Hf O O Hf Hf O O Hf O Hf Hf O Hf O O O Hf O O O Hf O O O O O O Hf Hf O O O Nb O O O O O P P O O O O P P O O P O Nb O P O O O O O", "tags": "0101000011111101111111011001100100101110100001111000001000010100110100101212211221211221122211122111212111112212111122111222121212212212221212221111111111111111111111111111", "positions_angstrom": [[3.743, 9.258, 7.137], [2.787, 3.036, 10.275], [0.996, 9.025, 6.296], [5.299, 3.245, 10.875], [5.669, 6.847, 7.304], [3.729, 0.395, 7.351], [1.188, 6.043, 5.976], [9.689, 3.949, 5.745], [4.325, 8.418, 14.235], [2.467, 9.369, 12.074], [9.182, 4.419, 11.982], [8.695, 1.392, 9.183], [1.058, 8.194, 10.306], [1.902, 2.82, 11.632], [6.398, 7.084, 8.729], [8.022, 6.564, 12.887], [5.719, 1.757, 12.909], [7.759, 5.17, 12.101], [0.2, 4.609, 9.807], [8.679, 0.369, 10.436], [6.75, 4.199, 12.882], [0.348, 2.532, 11.332], [3.985, 4.706, 6.098], [0.058, 10.243, 12.058], [5.468, 3.316, 12.467], [5.349, 4.508, 5.172], [6.988, 3.467, 7.006], [8.738, 2.868, 9.851], [2.445, 1.44, 12.263], [10.188, 5.199, 8.411], [9.614, 4.097, 7.372], [8.21, 9.264, 12.595], [8.946, 6.193, 8.695], [3.477, 3.138, 6.336], [2.832, 5.763, 14.317], [4.702, 2.614, 8.418], [6.951, 1.324, 13.813], [8.762, 7.803, 12.154], [4.266, 2.385, 9.973], [4.295, 1.884, 7.034], [9.832, 3.625, 10.753], [2.595, 9.152, 5.988], [4.532, 5.652, 7.348], [8.241, 4.316, 5.04], [0.747, 9.041, 7.907], [4.228, 0.822, 10.533], [0.908, 8.848, 11.802], [8.338, 7.776, 10.574], [10.38, 7.746, 12.462], [8.18, 1.117, 6.002], [0.695, 7.567, 5.629], [9.844, 1.242, 8.011], [0.072, 10.287, 5.808], [0.232, 5.026, 5.159], [1.934, 0.041, 9.853], [2.716, 5.594, 5.573], [6.854, 4.629, 5.854], [5.634, 1.477, 6.221], [7.288, 1.22, 8.412], [8.336, 1.232, 12.994], [9.772, 1.103, 6.36], [8.976, 0.072, 12.0], [5.046, 8.304, 6.801], [3.22, 8.6, 8.53], [7.21, 5.459, 10.604], [7.694, 6.646, 9.602], [6.85, 6.189, 6.364], [1.764, 9.071, 9.149], [0.929, 5.877, 7.588], [10.278, 2.436, 5.561], [2.833, 0.244, 11.224], [7.044, 1.832, 6.916], [9.74, 10.11, 19.277], [3.066, 3.042, 22.947], [5.298, 1.306, 19.395], [1.817, 6.534, 24.534], [5.92, 4.789, 24.958], [9.121, 4.569, 19.078], [2.865, 9.873, 20.833], [0.67, 4.785, 24.96], [1.817, 3.036, 24.534], [4.117, 1.399, 21.154], [8.315, 3.036, 22.948], [6.426, 2.794, 20.242], [0.583, 2.762, 19.771], [9.729, 8.284, 23.43], [7.067, 3.037, 24.534], [4.291, 8.319, 21.331], [2.36, 2.657, 20.979], [0.673, 8.285, 24.954], [4.479, 8.288, 23.429], [5.594, 10.038, 23.144], [6.139, 8.071, 17.735], [5.484, 4.716, 19.753], [4.932, 6.48, 16.221], [0.672, 1.287, 24.957], [8.314, 6.54, 22.947], [1.488, 0.884, 20.99], [1.887, 4.626, 20.724], [5.505, 8.438, 19.654], [3.113, 4.79, 24.906], [8.466, 6.502, 20.818], [0.343, 6.533, 23.144], [3.502, 2.399, 16.34], [4.288, 10.004, 19.333], [1.76, 8.172, 21.074], [8.396, 10.0, 20.787], [9.617, 8.275, 21.229], [0.345, 3.037, 23.144], [3.064, 10.036, 22.946], [9.064, 1.343, 21.32], [9.73, 4.785, 23.431], [4.28, 4.75, 21.315], [1.761, 9.691, 19.136], [0.771, 0.897, 18.746], [7.133, 8.082, 20.736], [8.364, 1.29, 24.906], [1.816, 10.035, 24.531], [0.376, 8.256, 19.422], [9.049, 7.065, 18.882], [1.316, 0.011, 16.799], [9.73, 1.287, 23.43], [5.922, 1.287, 24.959], [7.066, 6.538, 24.533], [8.419, 3.193, 20.67], [3.114, 8.287, 24.904], [2.878, 6.453, 20.811], [3.114, 1.288, 24.899], [4.473, 6.57, 19.493], [8.361, 4.788, 24.902], [4.479, 4.788, 23.431], [9.59, 4.82, 21.395], [8.365, 8.287, 24.906], [8.314, 10.038, 22.948], [0.771, 4.614, 18.936], [5.593, 3.037, 23.145], [3.064, 6.537, 22.947], [5.922, 8.29, 24.957], [1.591, 8.516, 15.092], [0.341, 10.036, 23.144], [7.092, 5.092, 20.804], [4.482, 1.287, 23.428], [7.068, 10.037, 24.535], [5.593, 6.539, 23.143], [1.388, 6.5, 19.291], [8.357, 1.16, 16.596], [3.364, 7.462, 15.227], [4.229, 3.942, 13.299], [1.913, 4.116, 12.635], [10.446, 2.297, 17.299], [5.936, 1.053, 17.303], [10.492, 5.466, 17.055], [1.53, 9.01, 16.58], [8.944, 2.428, 17.415], [2.951, 8.424, 16.985], [6.757, 0.084, 14.975], [6.496, 5.593, 18.072], [8.372, 3.703, 16.797], [3.148, 5.065, 12.96], [3.316, 2.938, 17.677], [6.795, 2.367, 15.147], [0.422, 8.263, 17.34], [6.2, 6.726, 17.013], [6.687, 10.443, 19.882], [8.79, 5.644, 17.49], [2.822, 1.884, 18.806], [6.845, 1.146, 16.136], [7.547, 6.623, 16.228], [2.41, 4.168, 17.852], [3.524, 5.965, 11.872], [4.675, 3.277, 18.46], [8.469, 2.127, 18.822]]}, "structure_after_r2SCAN": {"cell_angstrom": [10.5, 10.5, 30.0], "elements": "Si O Si O Si O Si Si O O O Si O Si O O O Si O O O O Si O Si O O O O Si O O O O O O Si Si Si Si Si O O O O O Si O O O O O O O O O Si O O O Si Si O O O Si O Si O O Si Si O O Hf Hf O O Hf O Hf O O O O Hf Hf O Hf O Hf O O Hf O O O O O Hf O Hf O O O O Hf O O O O Hf O O Hf O O Hf Hf O O Hf O Hf Hf O Hf O O O Hf O O O Hf O O O O O O Hf Hf O O O Nb O O O O O P P O O O O P P O O P O Nb O P O O O O O", "tags": "0101000011111101111111011001100100101110100001111000001000010100110100101212211221211221122211122111212111112212111122111222121212212212221212221111111111111111111111111111", "positions_angstrom": [[3.743, 9.258, 7.137], [3.013, 3.023, 10.403], [0.996, 9.025, 6.296], [5.609, 2.888, 10.903], [5.669, 6.847, 7.304], [3.729, 0.395, 7.351], [1.188, 6.043, 5.976], [9.689, 3.949, 5.745], [5.382, 7.91, 14.11], [2.572, 9.246, 12.026], [9.293, 4.452, 11.957], [8.71, 1.37, 9.183], [1.132, 8.084, 10.266], [2.087, 2.788, 11.723], [6.398, 7.084, 8.729], [8.074, 6.532, 12.898], [6.149, 1.541, 13.107], [7.837, 5.137, 12.095], [0.256, 4.588, 9.771], [8.763, 0.288, 10.381], [6.92, 4.079, 12.886], [0.529, 2.602, 11.387], [3.985, 4.706, 6.098], [0.215, 10.145, 11.958], [5.781, 3.011, 12.495], [5.349, 4.508, 5.172], [6.988, 3.467, 7.006], [8.836, 2.802, 9.931], [2.528, 1.336, 12.279], [10.188, 5.199, 8.411], [9.614, 4.097, 7.372], [8.35, 9.257, 12.577], [8.946, 6.193, 8.695], [3.477, 3.138, 6.336], [3.548, 5.473, 14.415], [4.702, 2.614, 8.418], [7.466, 1.186, 13.913], [8.822, 7.762, 12.156], [4.411, 2.274, 9.996], [4.295, 1.884, 7.034], [9.953, 3.608, 10.769], [2.595, 9.152, 5.988], [4.532, 5.652, 7.348], [8.241, 4.316, 5.04], [0.747, 9.041, 7.907], [4.27, 0.697, 10.495], [1.012, 8.725, 11.761], [8.363, 7.741, 10.59], [10.452, 7.672, 12.446], [8.18, 1.117, 6.002], [0.695, 7.567, 5.629], [9.844, 1.242, 8.011], [0.072, 10.287, 5.808], [0.232, 5.026, 5.159], [1.932, -0.001, 9.863], [2.716, 5.594, 5.573], [6.854, 4.629, 5.854], [5.634, 1.477, 6.221], [7.288, 1.22, 8.412], [8.745, 1.231, 12.939], [9.772, 1.103, 6.36], [9.155, 0.012, 11.922], [5.046, 8.304, 6.801], [3.22, 8.6, 8.53], [7.241, 5.428, 10.616], [7.691, 6.629, 9.611], [6.85, 6.189, 6.364], [1.77, 9.043, 9.137], [0.929, 5.877, 7.588], [10.278, 2.436, 5.561], [2.879, 0.156, 11.208], [7.044, 1.832, 6.916], [10.905, 9.563, 19.323], [4.261, 2.492, 23.004], [6.486, 0.779, 19.499], [3.012, 5.984, 24.59], [7.115, 4.238, 25.014], [10.263, 4.051, 19.11], [4.042, 9.356, 20.895], [1.865, 4.234, 25.017], [3.012, 2.486, 24.59], [5.288, 0.863, 21.232], [9.51, 2.485, 23.005], [7.619, 2.26, 20.319], [1.681, 2.239, 19.824], [10.924, 7.734, 23.486], [8.262, 2.486, 24.591], [5.483, 7.782, 21.392], [3.52, 2.122, 21.053], [1.868, 7.734, 25.011], [5.674, 7.738, 23.486], [6.789, 9.488, 23.201], [7.297, 7.541, 17.813], [6.673, 4.202, 19.799], [6.106, 6.071, 16.172], [1.867, 0.736, 25.013], [9.509, 5.989, 23.004], [2.651, 0.368, 21.095], [3.054, 4.088, 20.791], [6.704, 7.927, 19.731], [4.308, 4.24, 24.963], [9.671, 5.954, 20.869], [1.538, 5.982, 23.201], [4.671, 1.855, 16.455], [5.469, 9.476, 19.409], [2.959, 7.642, 21.129], [9.585, 9.439, 20.842], [10.825, 7.727, 21.289], [1.54, 2.486, 23.2], [4.258, 9.485, 23.003], [10.236, 0.792, 21.357], [10.925, 4.234, 23.487], [5.469, 4.218, 21.365], [2.928, 9.204, 19.211], [1.89, 0.386, 18.787], [8.341, 7.536, 20.789], [9.559, 0.74, 24.962], [3.011, 9.484, 24.588], [1.588, 7.728, 19.475], [10.258, 6.529, 18.937], [2.449, -0.444, 16.887], [10.925, 0.737, 23.487], [7.116, 0.736, 25.016], [8.26, 5.987, 24.589], [9.621, 2.64, 20.685], [4.309, 7.736, 24.961], [4.075, 5.914, 20.868], [4.309, 0.738, 24.956], [5.661, 6.044, 19.563], [9.556, 4.237, 24.959], [5.674, 4.238, 23.487], [10.795, 4.27, 21.431], [9.56, 7.737, 24.963], [9.509, 9.488, 23.005], [1.905, 4.108, 19.031], [6.788, 2.487, 23.202], [4.259, 5.987, 23.004], [7.117, 7.739, 25.013], [2.725, 8.132, 15.143], [1.536, 9.485, 23.201], [8.284, 4.566, 20.828], [5.677, 0.736, 23.485], [8.263, 9.487, 24.592], [6.788, 5.988, 23.199], [2.608, 5.973, 19.342], [9.347, 0.786, 16.463], [4.475, 7.038, 15.228], [4.454, 3.451, 13.305], [2.21, 4.069, 12.753], [11.534, 1.715, 17.281], [7.052, 0.601, 17.442], [11.677, 4.958, 17.119], [2.715, 8.573, 16.634], [10.046, 1.92, 17.388], [4.17, 8.06, 16.976], [7.507, -0.142, 14.985], [7.594, 5.048, 18.044], [9.542, 3.24, 16.808], [3.613, 4.769, 13.031], [4.45, 2.398, 17.784], [7.569, 2.123, 15.318], [1.667, 7.76, 17.406], [7.346, 6.226, 17.032], [7.862, 9.894, 19.968], [9.97, 5.142, 17.507], [3.939, 1.351, 18.905], [7.792, 0.824, 16.183], [8.718, 6.151, 16.281], [3.525, 3.612, 17.93], [4.128, 5.586, 11.936], [5.794, 2.747, 18.584], [9.568, 1.597, 18.791]]}, "notes_on_the_results": {"note": "This is one small cell. Its step scatters from cell to cell by 0.6 to 1.2 V, depending on the layer, so only the mean of many is a prediction. A state's shares are as the DFT code divides it among the atoms, and another division would give other shares. In 30 of the 114 cells in the mean, cutting 3 bonds or fewer would part the two films. The other 84 have a mean shift of −0.62 ± 0.10 V."}, "run_times": ["melt and quench of 2 cells with the learned potential PET-MAD, 64 runs (172 atoms): 2,128 to 6,033 s each on 4 vCPUs (AMD EPYC, Intel Xeon).", "r²SCAN relaxation, 127 runs (172 atoms): 105 to 955 s each on 16 vCPUs (AMD EPYC, Intel Xeon).", "HSE06 single point, 3 runs (172 atoms): 422 to 523 s each on 16 vCPUs (AMD EPYC, Intel Xeon)."]}